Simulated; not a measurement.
{"formula": "TiBr2Cl", "space_group": "Amm2", "property": "band gap", "method": {"name": "HSE06, without phonons or spin–orbit coupling", "program": "dft", "known_error": "In our tests on 44 magnetic insulators of 3d metals, HSE06 missed the measured gap, mostly an edge of absorption, by 0.7 eV on average, and was usually too wide."}, "notes": ["Whether the gap is direct is judged in the zone of the magnetic cell, which is twice as large as the crystal's primitive cell and folds its bands.", "HSE06 can hold up moments and open a false gap in a compound that is really a metal, as many with one d electron or a mixed valence are.", "The remaining notes are on the crystal's structure and ground state.", "r²SCAN+U+rVV10 can choose the wrong magnetic order, or give one to a crystal that really has none.", "A U can give moments to a compound with one d electron that really has none, as it does the metal SrVO₃, and VO₂, whose ions really pair."], "structure": {"cell": {"a": 6.075, "b": 11.164, "c": 6.537}, "sites": [["Ti", "4c", 0.2534, 0, 0], ["Br", "2a", 0, 0, 0.3179], ["Br", "2b", 0.5, 0, 0.6785], ["Br", "4d", 0, 0.1615, 0.8455], ["Cl", "4e", 0.5, 0.1494, 0.1456]], "relaxed_in": "r²SCAN+U+rVV10 (U = 1.4 eV on Ti)", "starting_structure": "a calculated one from the Open Quantum Materials Database"}, "values": {"band_gap_eV": 2.43, "gap_type": "direct", "least_direct_gap_eV": 2.43, "sizes_of_the_largest_moments_within_atomic_spheres_μB": {"Ti": 0.74}}, "ground_state": {"method": "r²SCAN+U+rVV10", "program": "dft", "energy_above_hull_meV_per_atom": 27, "band_gap_eV": 1.57, "magnetic_order": "antiferromagnetic"}, "run_times": {"this_property": ["HSE06 single point with band energies (16 atoms, 18 k-points, bands at 6 k-points, spin-polarised): 22 s on 16 vCPUs (AMD EPYC)."]}}